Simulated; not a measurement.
{"formula": "Rb2Pt(CO3)2", "space_group": "C2/m", "property": "relaxed structure and formation energy", "method": {"name": "r²SCAN", "program": "dft", "known_error": "On oxides and halides in our tests, it missed measured formation enthalpies by 0.07 eV per atom and volumes by 1% on average. Its competing phases and elements may have used any of our builds. Put on one zero, their energies agreed within 0.13 meV per atom in nine of ten, but about one magnetic run in fifty ended in another state."}, "notes": ["A learned potential took the relaxation's first steps, and DFT finished it. No distortion of lower symmetry was looked for, except any that an order of spins or orbitals brings, so the crystal may be unstable against one.", "The values with spin–orbit coupling rest on a further run, with no atom moved. All the others leave it out.", "The hull is built from a list of measured and predicted phases of these elements, in the same method. Most of those were relaxed by a learned potential and then loosely by DFT, which in a few left the potential's cell as it was.", "In our tests the cohesive energies of 22 transition metals missed by 0.4 eV per atom on average, and a compound carries its elements' errors in proportion.", "A label such as O1 counts that element's sites, in the structure's order.", "The formation energy is relative to bcc Rb, fcc Pt, graphite and O₂ molecules.", "Our list of phases has no other structure of this formula, so none was compared.", "In our tests on compounds of Rh, Ir, Pd, Pt or Au with oxygen or a halogen, the gap in r²SCAN was typically 30 to 50% narrower than HSE06's, which may itself be too wide."], "values": {"formation_energy_eV_per_atom": -1.507, "energy_above_hull_meV_per_atom": 21, "cohesive_energy_eV_per_atom": 5.09, "band_gap_eV": 1.7, "gap_is_direct": false, "least_direct_gap_eV": 1.72, "density_g_per_cm3": 4.67, "volume_Å3_per_atom": 15.71, "magnetic_order": "none", "formation_energy_with_spin_orbit_eV_per_atom": -1.505, "band_gap_with_spin_orbit_eV": 1.72, "least_direct_gap_with_spin_orbit_eV": 1.75, "dimensions_of_bonding": 3, "is_polar": false, "nearest_neighbours_Å": {"C–O": 1.24, "Pt–O": 2.03, "Rb–O": 2.86}, "neighbours": {"Rb": "7 O at 2.86 to 2.98 Å [2 more O at 3.55 Å]", "Pt": "4 O at 2.03 Å [PtO₄ square]", "C": "3 O (1 at 1.24 and 2 at 1.32 Å)", "O1": "1 C at 1.24 Å and 3 Rb (1 at 2.86 and 2 at 2.93 Å)", "O2": "1 C at 1.32 Å, 1 Pt at 2.03 Å (C–O–Pt 118°) and 2 Rb at 2.96 and 2.98 Å"}, "shortest_distances_of_other_pairs_Å": {"Rb–Pt": 3.56}, "lowest_mixture_of_other_formulas": [{"formula": "Rb2C2O5", "space_group": "P2_1", "share_of_atoms": 0.818, "formation_energy_eV_per_atom": -1.755, "structure_is_from": "our own calculations"}, {"formula": "Pt3O4", "space_group": "Pm-3n", "share_of_atoms": 0.159, "formation_energy_eV_per_atom": -0.575, "structure_is_from": "the Materials Project"}, {"formula": "Pt", "share_of_atoms": 0.023}], "energy_above_that_mixture_meV_per_atom": 21}, "structure": {"cell": {"a": 12.024, "b": 5.055, "c": 6.348, "beta": 116.38}, "sites": [["Rb", "4i", 0.1934, 0, 0.7079], ["Pt", "2a", 0, 0, 0], ["C", "4i", 0.4984, 0, 0.7766], ["O", "4i", 0.3899, 0, 0.1761], ["O", "8j", 0.0677, 0.2823, 0.2541]], "relaxed_in": "r²SCAN", "before_relaxation": {"source": "a calculated one from the Alexandria database", "space_group": "C2/m", "cell": {"a": 12.313, "b": 5.102, "c": 6.552, "beta": 117.42}, "sites": [["Rb", "4i", 0.1939, 0, 0.7091], ["Pt", "2a", 0, 0, 0], ["C", "4i", 0.4975, 0, 0.7792], ["O", "4i", 0.392, 0, 0.1756], ["O", "8j", 0.0686, 0.2825, 0.2513]]}}, "notes_on_the_results": {"notes": ["Through its 4 O, Pt shares corners with 4 C. Through its 3 O, C shares corners with 2 Pt. That count leaves out Rb.", "The relaxed crystal is itself among the listed phases, one from Alexandria.", "No moments survive from a start with parallel spins.", "The band gap is indirect, from the zone-boundary point k = (0.5, 0.5, −0.5) to the zone-boundary point k = (0.5, 0.5, 0). The least direct gap lies at the zone-boundary point k = (0.5, 0.5, 0). Here k is in the reciprocal axes of the conventional cell."]}, "run_times": {"relaxation_and_ground_state": ["The learned potential PET-MAD, first guess at the structure, which DFT may not use (11 atoms): 14 s on 4 vCPUs (AMD EPYC).", "r²SCAN single point, 3 runs (11 atoms): from 12 s (36 k-points) to 19 s (240 k-points) on 4 vCPUs (Intel Xeon), summing to 48 s.", "r²SCAN relaxation (11 atoms, 60 k-points, 6 steps): 17 s on 4 vCPUs (Intel Xeon).", "r²SCAN single point with band energies (11 atoms, 60 k-points, bands at 118 k-points): 6 s on 16 vCPUs (AMD EPYC).", "r²SCAN single point with band energies, 2 runs (11 atoms, 60 k-points): 12 s (bands at 32 k-points) and 12 s (bands at 30 k-points) on 4 vCPUs (Intel Xeon).", "r²SCAN+SOC single point with band energies (11 atoms, 36 k-points, bands at 11 k-points): 5 s on 16 vCPUs (AMD EPYC).", "Together these used 9.8 vCPU-minutes."]}}